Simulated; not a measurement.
{"property": "adsorption energy", "adsorbate": "Hf(NEt2)4", "adsorbate_name": "tetrakis(diethylamido)hafnium", "adsorbate_formula": "C16H40HfN4", "surface": "bare β-Mo₂N(001)", "series": ["Adsorption of compounds of Hf on bare β-Mo₂N(001), changing the ligands"], "definition": "The energy of the slab with one adsorbate, less those of the relaxed clean slab and the free adsorbate, so that a negative one means binding. It has no zero-point, thermal or spin–orbit term.", "method": "Plane-wave PAW DFT, with a dipole correction and Gaussian smearing of 0.2 eV, extrapolated to none. r²SCAN+rVV10 relaxed the slabs at a cutoff of 570 eV with a shifted 2×2 mesh, and their energies are single points with a Γ-centred 3×3 mesh. rev-vdW-DF2 and vdW-DF2 each relaxed the lowest structure and its references again, with no search of its own (so a looser form may be lower in it) and with the slab scaled to its own lattice, at 510 eV (570 for vdW-DF2). The free adsorbate is in a box, at Γ with 0.01 eV of smearing, relaxed from a conformer that the learned potential OrbMol chose. The DFT code's cutoffs are the middle of a smooth edge, and its single points have its search for lower electronic states. The slab's runs have no spin, though r²SCAN+rVV10 would lower the clean one's free energy at this smearing by 0.04 eV by making it magnetic, which is probably an artefact.", "slab": "The slab was cut from the bulk crystal, with 4 atomic layers. The lowest 2 are held at the bulk's places. The best arrangements from annealing with the learned potential PET-MAD-S were at most 0.01 eV lower in DFT. Its cell has 64 Mo and 32 N, and one adsorbate on one side, which is 0.69 per nm².", "search": "The learned potential PET-MAD with D3 and another learned potential proposed poses from 240 starts and 48 further moves. DFT took a few steps in 10 trials, and went on to relax 3. The search was for the whole molecule, and didn't look for its reactions, whose products may lie much lower. Starts were put in contact, so a barrier may lie between the gas and a structure here.", "known_errors": "Against 5 measured energies of small molecules on RuO₂, IrO₂ and TiN, r²SCAN+rVV10 failed our check. It missed them by 0.47 eV on average (41% of their mean), mostly binding too strongly. The other methods' errors in the energies were 31% in rev-vdW-DF2, 17% in vdW-DF2 and 36% in RPBE. None of those adsorbates had Hf. Against the RPA on its own structures, on Cu, Ru, Mo and TiN, r²SCAN+rVV10 bound molecules more strongly by 0.42 eV on average (44%, in 38 cases), and atoms and radicals by 0.45 eV (12%, in 17). rev-vdW-DF2 did so by 21% and 13%. In 70 random cases, two searches that were at least as thorough as this one differed by over 0.05 eV in five (by up to 1.2 eV, or about 50%), and in a sixth only one of them found a minimum with the molecule whole. So a lower structure is missed in a few per cent or more. In 25 cases, 1.3 to 2 times the area moved the energy by 0.02 eV on average (1%), and 0.19 at most. On ten metallic faces two more held layers moved CO's and O's energies by 0.06 eV on average (2%), and by 0.13 at most.", "notes": ["The energies here count from a higher, metastable form."], "adsorption_energy_eV": {"r²SCAN+rVV10": -3.25, "rev-vdW-DF2": -2.59, "vdW-DF2": -1.21}, "agreement": "The 3 functionals agree on the sign. They span 2.04 eV, or 63% of r²SCAN+rVV10's value.", "log10_of_the_desorption_rate_per_s": {"about": "Only an estimate, which takes the binding energy for the barrier. Its prefactor of 1e16 per second is assumed, and could be off by two or three powers of ten. Each 0.1 eV of error in the energy is about another, and r²SCAN+rVV10 mostly binds too strongly, so the true rate is probably higher, and may lie outside the range. A reaction may come first.", "150 °C": {"r²SCAN+rVV10": -23, "range_over_the_functionals": [-23, 2]}, "300 °C": {"r²SCAN+rVV10": -13, "range_over_the_functionals": [-13, 5]}}, "in_r²SCAN+rVV10": {"geometry": {"about": "A bond here is a distance within 0.4 Å of the sum of two covalent radii, or 0.3 Å with H.", "binding": "Its Hf is bonded to 1 Mo and 1 N of the surface; 3 of its N are each bonded to 1 Mo of the surface; 2 of its H are each bonded to 1 Mo of the surface.", "bonds_to_the_surface": {"adsorbate Hf (which had bonds to 4 N) to surface Mo (which had 2 N among its neighbours)": {"ang": [2.96], "bond_index_ICOBI": [0.27]}, "adsorbate Hf (which had bonds to 4 N) to surface N (which had bonds to 5 Mo)": {"ang": [2.22], "bond_index_ICOBI": [0.55]}, "adsorbate N (which had bonds to 2 C and 1 Hf) to surface Mo (which had 3 N among its neighbours)": {"ang": [2.29, 2.3], "bond_index_ICOBI": [0.42, 0.42]}, "adsorbate N (which had bonds to 2 C and 1 Hf) to surface Mo (which had 2 N among its neighbours)": {"ang": [2.43], "bond_index_ICOBI": [0.29]}, "adsorbate H (which had bonds to 1 C) to surface Mo (which had 3 N among its neighbours)": {"ang": [2.12, 2.12], "bond_index_ICOBI": [0.06, 0.07]}}, "height_of_its_lowest_N_over_the_outermost_Mo_and_N_ang": 2.25, "its_most_changed_bonds_free_and_adsorbed_ang": {"Hf–N": [[2.036, 2.326], [2.051, 2.282], [2.041, 2.13], [2.04, 2.128]], "C–N": [[1.459, 1.496], [1.456, 1.49], [1.454, 1.486], [1.456, 1.481]], "C–H": [[1.101, 1.126], [1.091, 1.112], [1.1, 1.118], [1.101, 1.085]]}, "largest_move_in_the_slab_but_for_H_ang": {"N": 0.28}, "shortest_distance_to_its_periodic_images_ang": 3.13}, "parts_of_the_energy_eV": {"straining_the_slab": 0.85, "straining_the_adsorbate": 3.41, "between_its_periodic_images_without_the_slab": -0.08, "joining_the_two_in_those_shapes": -7.43}, "rVV10's_term_within_the_whole_eV": -1.94, "bader_charges_e": {"net_on_the_adsorbate's_atoms": -0.32, "at_its_closest_bonds_before_and_after": {"adsorbate Hf (which had bonds to 4 N)": [2.4, 2.34], "surface N (which had bonds to 5 Mo)": [-1.52, -1.66], "adsorbate N (which had bonds to 2 C and 1 Hf)": [-1.26, -1.21], "surface Mo (which had 2 N among its neighbours)": [0.62, 0.61]}}, "dipole_of_the_free_adsorbate_debye": 0.57, "work_function_clean_and_covered_eV": [3.79, 2.6], "d_band_centre_of_the_clean_site_from_the_fermi_level_eV": {"Mo": -0.34}, "other_relaxed_structures": [{"binding": "Its Hf is bonded to 1 Mo and 1 N of the surface; 3 of its N are each bonded to 1 Mo of the surface; 2 of its H are each bonded to 1 Mo of the surface; 1 of its C is bonded to 1 Mo of the surface. Within the adsorbate 1 Hf–H bond formed.", "closest_bonds": ["adsorbate Hf (which had bonds to 4 N) to surface Mo (which had 2 N among its neighbours), 2.93 Å", "adsorbate Hf (which had bonds to 4 N) to surface N (which had bonds to 5 Mo), 2.27 Å"], "energy_from_the_same_zero_eV": -3.23}, {"binding": "3 of its N are each bonded to 1 Mo of the surface; 1 of its H is bonded to 1 Mo of the surface; its Hf is bonded to 1 Mo of the surface.", "closest_bonds": ["adsorbate N (which had bonds to 2 C and 1 Hf) to surface Mo (which had 3 N among its neighbours), 2.31 Å", "adsorbate N (which had bonds to 2 C and 1 Hf) to surface Mo (which had 3 N among its neighbours), 2.31 Å"], "energy_from_the_same_zero_eV": -3.12}], "structure": {"about": "In Å, from the slab's nearest atom, with z along the outward normal.", "cell_ang": [[12.014, 0.0, 0.0], [0.0, 12.014, 0.0], [0.0, 0.0, 30.0]], "adsorbate": ["Hf -4.15 1.05 2.50", "C -3.78 -0.33 6.51", "C -4.68 0.07 5.34", "N -4.27 1.26 4.61", "C -4.14 2.39 5.52", "C -5.41 2.76 6.31", "H -2.73 -0.38 6.21", "H -3.86 0.37 7.34", "H -4.07 -1.32 6.89", "H -4.71 -0.76 4.63", "H -5.71 0.16 5.73", "H -3.34 2.21 6.25", "H -3.82 3.26 4.95", "H -6.25 2.95 5.64", "H -5.70 1.97 7.00", "H -5.22 3.66 6.89", "C -5.07 4.51 3.00", "C -3.57 4.39 2.85", "N -3.03 3.09 2.41", "C -1.58 3.13 2.79", "C -1.20 3.06 4.27", "H -5.47 3.82 3.74", "H -5.57 4.32 2.04", "H -5.33 5.53 3.31", "H -3.22 5.19 2.16", "H -3.12 4.67 3.81", "H -1.16 4.06 2.39", "H -1.09 2.31 2.24", "H -1.61 2.20 4.78", "H -1.51 3.95 4.82", "H -0.11 3.02 4.32", "C -0.33 -0.40 2.76", "C -1.75 -0.17 3.25", "N -2.87 -0.64 2.42", "C -3.05 -2.09 2.52", "C -2.85 -2.77 3.88", "H -0.18 -1.38 2.30", "H -0.03 0.43 2.07", "H 0.39 -0.31 3.58", "H -1.87 0.91 3.41", "H -1.85 -0.60 4.25", "H -2.27 -2.61 1.90", "H -4.04 -2.32 2.13", "H -3.43 -2.31 4.68", "H -3.17 -3.81 3.77", "H -1.80 -2.78 4.18", "C -6.33 -2.24 3.15", "C -6.95 -0.86 3.17", "N -6.28 0.23 2.41", "C -6.95 1.49 2.86", "C -8.46 1.49 3.00", "H -6.06 -2.54 2.13", "H -7.07 -2.96 3.52", "H -5.44 -2.33 3.76", "H -7.97 -0.96 2.78", "H -7.05 -0.55 4.22", "H -6.68 2.29 2.15", "H -6.53 1.78 3.84", "H -8.82 2.53 3.03", "H -8.79 1.00 3.92", "H -8.97 1.01 2.16"], "nearest_atoms_of_the_slab": ["Mo 0.00 0.00 0.00", "Mo -3.10 -3.10 0.01", "N -4.69 1.51 0.39", "N -1.50 -1.59 0.05", "Mo -6.09 -3.06 -0.09", "Mo -3.06 2.94 0.12", "N -1.56 4.49 0.17", "Mo -6.17 -0.09 0.14", "Mo -3.07 5.95 -0.09", "Mo -2.99 -0.13 0.05", "Mo -6.12 2.99 -0.11", "N -10.54 1.51 0.29", "Mo -9.09 -0.03 -0.11", "N -7.64 -1.59 0.30", "Mo -0.06 2.99 -0.10", "Mo -6.11 5.95 0.00", "N -7.61 4.50 0.33", "Mo -9.07 3.01 0.00", "N -4.60 -4.59 0.33", "Mo -0.05 -3.06 -0.14", "Mo -0.03 6.03 0.00", "Mo -9.12 -3.04 0.01", "Mo -4.57 4.45 -1.73"]}}, "as_the_other_functionals_relaxed_it": {"rev-vdW-DF2": {"lattice_longer_by_percent": 0.3, "bond_from_its_Hf_to_Mo_ang": 2.97}, "vdW-DF2": {"lattice_longer_by_percent": 2.9, "binding": "Its Hf is bonded to 1 N of the surface; 2 of its N are each bonded to 1 Mo of the surface.", "bond_from_its_Hf_to_N_ang": 2.31}}, "orbital_levels_from_the_vacuum_eV": {"about": "An empty level within 1.2 eV of the vacuum is left out.", "r²SCAN+rVV10": {"free_adsorbate": {"highest_filled": -4.54}}}, "runs_below": "They are those on the slab with its adsorbate, and any that ran out of memory. The references' had like inputs, and are left out with their warnings. The first steps were stopped after six on purpose, which the DFT code can call a failure.", "run_times": ["relaxations with a learned potential, and not DFT (157 atoms): 49 s on one shared H100.", "search for poses with the learned potential PET-MAD-S 1.6.0 and D3 (157 atoms): 2,774 s on 16 vCPUs (AMD EPYC).", "r²SCAN+rVV10 first steps from several poses in the DFT code, 3 runs (157 atoms): 1,613 to 5,196 s each on 8 vCPUs (AMD EPYC, Intel Xeon).", "r²SCAN+rVV10 relaxation, 3 runs (157 atoms): 1,635 to 4,766 s each on 8 vCPUs (Intel Xeon).", "r²SCAN+rVV10 single point, 3 runs (157 atoms): 620 to 1,401 s each on 16 vCPUs (AMD EPYC, Intel Xeon).", "rev-vdW-DF2 relaxation (157 atoms): 739 s on 8 vCPUs (AMD EPYC).", "rev-vdW-DF2 single point (157 atoms): 97 s on 16 vCPUs (AMD EPYC).", "run in the DFT code that needed more memory, 2 runs: 37 to 186 s each on 8 vCPUs (AMD EPYC).", "vdW-DF2 relaxation (157 atoms): 791 s on 16 vCPUs (AMD EPYC).", "vdW-DF2 single point (157 atoms): 185 s on 16 vCPUs (Intel Xeon)."]}